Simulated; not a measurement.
{"formula": "Ba3TiSb3", "space_group": "Cmce", "property": "magnetic ground state among collinear orders", "method": {"name": "r²SCAN+rVV10", "program": "dft", "known_error": "On insulators without a U in our tests, it told rightly whether a magnet has a net moment or is an antiferromagnet in 124 of 135, missed measured ordered moments by 0.4 μB on average, and gave an order to 9 of 22 that really have none. Its competing phases and elements may have used any of our builds. Put on one zero, their energies agreed within 0.13 meV per atom in nine of ten, but about one magnetic run in fifty ended in another state."}, "notes": ["The moments are spins alone, and a site's is that within a sphere whose radius is about 0.4 of its atom's shortest bond.", "The values with spin–orbit coupling rest on a further run, with no atom moved and the spins started along c. All the others leave it out.", "Without a U, the gap in r²SCAN+rVV10 of a compound with moments on an open d shell can be several times too narrow."], "caution": "Some of these results are doubtful; see the notes after them.", "structure": {"cell": {"a": 20.914, "b": 7.329, "c": 14.202}, "sites": [["Ba", "8f", 0, 0.1781, 0.1581], ["Ba", "16g", 0.1734, 0.1855, 0.8683], ["Ti", "8d", 0.4191, 0, 0], ["Sb", "8f", 0, 0.2232, 0.403], ["Sb", "16g", 0.1582, 0.1917, 0.6185]], "relaxed_in": "r²SCAN+rVV10", "starting_structure": "a calculated one from the Alexandria database"}, "values": {"magnetic_order": "antiferromagnetic", "kind_of_order_is_decided_in_this_method": false, "net_moment_μB_per_formula_unit": 0.0, "site_moments_μB": {"Ti": [0.34, -0.34]}, "with_spin_orbit": {"sizes_of_spin_moments_μB": {"Ti": 0.35}}, "without_it_on_the_same_k_points": {"sizes_of_spin_moments_μB": {"Ti": 0.34}}, "list_of_orders": [{"order": "parallel spins (0.9 μB on Ti)", "energy_meV_per_magnetic_atom": 0}, {"order": "spins opposed in none of the Ti–Ti pairs at 3.50 Å, none at 7.94 Å and half at 7.98 Å (0.9 μB on Ti)", "energy_meV_per_magnetic_atom": 6.4}, {"order": "parallel spins (0.4 to 0.9 μB on Ti)", "energy_meV_per_magnetic_atom": 6.7}, {"order": "the ground state's order (spins opposed in all of the Ti–Ti pairs at 3.50 Å, all at 7.94 Å and all at 7.98 Å)", "energy_meV_per_magnetic_atom": 9.3}]}, "ground_state": {"method": "r²SCAN+rVV10", "program": "dft", "energy_above_hull_meV_per_atom": 47}, "notes_on_the_results": {"notes": ["By their coarse meshes of k-points, the list's energies can be several meV off.", "The magnetic order is undecided, since the lowest states are too close to rank with confidence. One of them has a net moment of 0.5 μB per formula unit, and the values are for another. Spins are opposed in all of the Ti–Ti pairs at 3.38 Å. The spins form (110) layers 1.1 to 2.3 Å apart, two up and two down.", "This is the lowest state found from 16 collinear starts. The list's distances and energies, per Ti, are from rougher runs with fewer k-points, on the structure relaxed from parallel spins. With the two compared states relaxed and with the full k-points, this state lies 3.3 meV per Ti below parallel spins. The list leaves out further states, from +9.3 up. In the list, the states at 0, +6.4 and +6.7 are metals.", "This order ends lower than in the list, after a relaxation that shifts atoms by up to 0.06 Å."]}}